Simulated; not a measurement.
{"formula": "Sr2FeCuSn4", "space_group": "Amm2", "property": "plasma frequency and Fermi velocity", "method": {"name": "r²SCAN", "program": "The DFT code and BoltzTraP2 26.3.1", "known_error": "In our tests on 28 metals, its plasma frequencies missed the measured ones by 13% in the median and were mostly too high, most of all in the magnets Fe and FeSn, at 1.7 and 2.6 times the measured."}, "notes": ["BoltzTraP2 interpolated the bands from 375 irreducible k-points. The sums over the Fermi surface are at 300 K, without spin–orbit coupling, averaged over magnetic domains. The plasma frequency is Drude's, unscreened. All electrons are taken to have one mean free path λ, which isn't calculated. Correlations that make electrons heavier are left out.", "These are the figures of the magnetic order that is given, and can change much with that order.", "The remaining notes are on the crystal's structure and ground state.", "r²SCAN puts the magnetic metals Cr, Fe and Co too low in energy beside many of their compounds, so one that has been made can seem unstable, most of all where that element is among its competing phases.", "r²SCAN can give a metal moments that are too large, or that the real one lacks, and can choose the wrong order."], "structure": {"cell": {"a": 4.539, "b": 4.688, "c": 19.43}, "sites": [["Sr", "2a", 0, 0, 0], ["Sr", "2b", 0.5, 0, 0.2151], ["Fe", "2a", 0, 0, 0.7881], ["Cu", "2b", 0.5, 0, 0.4343], ["Sn", "2a", 0, 0, 0.3599], ["Sn", "2a", 0, 0, 0.6542], ["Sn", "2b", 0.5, 0, 0.5659], ["Sn", "2b", 0.5, 0, 0.8605]], "relaxed_in": "r²SCAN", "starting_structure": "a calculated one from the Open Quantum Materials Database"}, "values": {"plasma_frequency_eV": 2.45, "rms_fermi_velocity_1e5_m_per_s": 3.74, "resistivity_times_mean_free_path_1e-16_ohm_m2": 32.9, "lowest_plasma_frequency_eV": 1.51, "highest_plasma_frequency_eV": 3.2, "resistivity_times_mean_free_path_along_best_axis_1e-16_ohm_m2": 19.4, "resistivity_times_mean_free_path_along_worst_axis_1e-16_ohm_m2": 80.5}, "ground_state": {"method": "r²SCAN", "program": "dft", "energy_above_hull_meV_per_atom": 96, "magnetic_order": "antiferromagnetic"}, "notes_on_the_results": {"notes": ["The plasma frequency is 3.20 eV along a, 2.34 along b and 1.51 along c, with a root mean square of 2.45. On their own k-mesh, these sums have 0.42 states per eV and atom at the Fermi level.", "The resistivity times λ is 19.4 × 10⁻¹⁶ Ω m² along a, 36.9 along b and 80.5 along c, with a harmonic mean of 32.9."]}, "run_times": {"this_property": ["r²SCAN single point with band energies, 5 runs (16 atoms, 280 k-points, spin-polarised): from 98 s (bands at 375 k-points) to 5.9 min (bands at 320 k-points) on 16 vCPUs, summing to 18 min.", "BoltzTraP2, band interpolation and Boltzmann transport, 3 runs (16 atoms): from 3 s (14 bands, 138 irreducible k-points) to 4 s (16 bands, 56 irreducible k-points) on 4 vCPUs (AMD EPYC), summing to 10 s.", "Together these used 4.7 vCPU-hours."]}}